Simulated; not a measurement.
{"formula": "Li2PoBr6", "space_group": "P-31m", "property": "one free layer's structure and bands, and the energy to peel it off the crystal", "method": {"name": "r²SCAN+rVV10, with HSE06 for the gap that is marked so", "program": "dft", "known_error": "In our tests its exfoliation energies lay within the wide scatter of measurements for three crystals and 35% under the one measurement for a fourth, the gaps of 11 monolayers were on average a fifth narrower than tunnelling spectra give on a substrate (which itself narrows them), and the ionisation energies of three dichalcogenides were within 0.15 eV of the usual values on a substrate, so that with the narrow gaps their affinities came out 0.4 to 0.6 eV too large, while wide-gap BN's ionisation energy was 1.5 eV too small. Those tests were all without HSE06."}, "notes": ["The layer's other figures leave out spin–orbit coupling.", "The shortest contact between the crystal's layers is Br–Br.", "The layer was relaxed with about 14 Å of vacuum between its images, keeping its symmetry, and wasn't tested for distortions or unstable vibrations. Its cell is converged to about 0.3% by its stress, with any steps made between relaxations in fixed cells.", "The space group and the ground state are the bulk crystal's, as are the sizes of the errors in the later notes, though their warnings about the method hold for the layer too.", "The remaining notes are on the crystal's structure and ground state.", "Nearly all the compounds of Po from which the hull is built are copies of like elements' compounds, so a missing competing phase is likelier than usual.", "Without spin–orbit coupling, the gap in r²SCAN+rVV10 of a compound of Pb, Bi or Po can be far wider than the real one, as it is in PbTe and Bi₂Te₃.", "With spin–orbit coupling a gap in r²SCAN+rVV10 is usually too narrow, so it needn't be nearer the real one than the gap without."], "caution": "Some of these results are doubtful; see the notes after them.", "values": {"exfoliation_energy_meV_per_Å2": 11.4, "exfoliation_energy_meV_per_atom": 51, "exfoliation_energy_from_a_better_stacking_meV_per_Å2": 11.6, "layer_band_gap_eV": 3.36, "layer_gap_is_direct": false, "layer_least_direct_gap_eV": 3.48, "layer_valence_top_at": "a point 0.4 of the way from Γ to M", "layer_conduction_bottom_at": "Γ", "layer_band_gap_hse06_eV": 3.81, "layer_band_gap_with_spin_orbit_eV": 2.23, "layer_ionisation_energy_eV": 7.59, "layer_electron_affinity_eV": 4.23, "layer_magnetic_order": "none", "layer_thickness_between_outermost_nuclei_Å": 3.13, "layer_strain_when_freed_percent": 0.0, "layer_spacing_in_the_crystal_Å": 6.3, "shortest_contact_between_layers_Å": 3.87}, "structure": {"free_layer": {"layer_group_in_its_standard_setting": "p-31m", "cell": {"a": 6.79, "b": 6.79, "gamma": 120.0}, "columns": ["element", "x", "y", "height_Å"], "atoms": [["Li", 0.3333, 0.6667, 0.0], ["Li", 0.6667, 0.3333, 0.0], ["Po", 0.0, 0.0, 0.0], ["Br", 0.0, 0.3376, -1.563], ["Br", 0.3376, 0.0, -1.563], ["Br", 0.6624, 0.6624, -1.563], ["Br", 0.0, 0.6624, 1.563], ["Br", 0.3376, 0.3376, 1.563], ["Br", 0.6624, 0.0, 1.563]], "relaxed_in": "r²SCAN+rVV10"}, "bulk_crystal": {"cell": {"a": 6.79, "c": 6.302}, "sites": [["Li", "2c", "1/3", "2/3", 0], ["Po", "1a", 0, 0, 0], ["Br", "6k", 0.3385, 0, 0.2473]], "relaxed_in": "r²SCAN+rVV10", "starting_structure": "a calculated one, made by putting other elements into a structure from the Materials Project or the Crystallography Open Database, with its cell estimated from like compounds, by learned potentials and a fit to DFT's volumes"}}, "ground_state": {"method": "r²SCAN+rVV10", "program": "dft", "energy_above_hull_meV_per_atom": 0, "magnetic_order": "none"}, "notes_on_the_results": {"notes": ["By an estimate from runs of rigid layers, the crystal would gain 0.2 meV/Å² by sliding its layers to another stacking.", "Where the edges lie is less sure than the gap, since other valleys may come close.", "In HSE06, by the DFT code, at the same positions and without spin–orbit coupling, the layer's gap is 3.81 eV, indirect by 0.14 eV. The crystal's gap in HSE06 is 3.48 eV.", "In the DFT code's r²SCAN+rVV10, the layer's gap is 2.23 eV with spin–orbit coupling and 3.36 eV without."]}, "run_times": {"this_property": ["r²SCAN+rVV10 single point, 8 runs (9 atoms): from 7 s (80 k-points) to 19 s (12 k-points, cell with vacuum) on 4 vCPUs (AMD EPYC), summing to 1.7 min.", "r²SCAN+rVV10 relaxation in a fixed cell, 2 runs (9 atoms, 16 k-points, cell with vacuum, 3 steps): 29 to 31 s each on 4 vCPUs (AMD EPYC).", "r²SCAN+rVV10 single point with band energies, 6 runs (9 atoms, 16 k-points, cell with vacuum): from 11 s (bands at 29 k-points) to 18 s (bands at 63 k-points) on 16 vCPUs (AMD EPYC), summing to 93 s.", "HSE06 single point with band energies, 2 runs (9 atoms): 17 s (3×3×3 k-mesh, bands at 4 k-points) and 41 s (12 k-points, bands at 7 k-points, cell with vacuum) on 16 vCPUs (AMD EPYC).", "r²SCAN+rVV10+SOC single point with band energies, 2 runs (9 atoms, 12 k-points, cell with vacuum): 37 s (bands at 12 k-points) and 85 s (with a search for the band edges over many further k-points) on 16 vCPUs (AMD EPYC).", "Together these used 84 vCPU-minutes."]}}